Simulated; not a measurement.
{"formula": "CuRhO2", "space_group": "P6_3/mmc", "property": "Seebeck coefficient against doping and temperature", "of": {"carriers": "electrons"}, "method": {"name": "Boltzmann equation at a constant relaxation time, on HSE06's bands with spin–orbit coupling, as our own script fitted them to its levels and r²SCAN's", "program": "The DFT code and BoltzTraP2 26.3.1", "known_error": "In our tests on 16 doped crystals with gaps under 1 eV in r²SCAN, it missed 66 measured coefficients by 20 μV/K in the median, and nine in ten by under 70. Our checks add no k-points between the lines that a note describes, so a value can occasionally be off by several times what they show, above all where many bands cross near an edge, as in a supercell."}, "notes": ["Each mass is that of one parabolic band with as many electrons and the same conductivity or Seebeck coefficient.", "The values without an axis are for grains of all orientations side by side.", "While one sign of carrier conducts, the coefficient depends on how the relaxation time changes with energy, and not on its length. The second set of values has scattering in proportion to the density of states, which in doped crystals missed measurements by more, nearly always falling short, and sometimes had the wrong sign.", "Doping only moves the Fermi level in the static crystal's bands, which is crude at 10²¹ per cm³. Phonon drag and polarons are left out, and whether the crystal can be so doped or so heated isn't calculated.", "The remaining notes are on the crystal's structure and ground state.", "r²SCAN puts Cu's and Ag's filled d levels too high, so such a compound's gap is typically 0.8 to 1.5 eV too narrow, and can close."], "caution": "Some of these results are doubtful; see the notes after them.", "values": {"net_doping_per_cm3": [1e+18, 1e+19, 1e+20, 1e+21], "seebeck_coefficient_microvolt_per_K": {"300 K": [-589, -392, -202, -63], "600 K": [-680, -482, -287, -116], "900 K": [-733, -534, -338, -155]}, "seebeck_coefficient_with_scattering_by_density_of_states_microvolt_per_K": {"300 K": [-543, -346, -161, -38], "600 K": [-630, -433, -239, -76], "900 K": [-680, -482, -286, -108]}, "seebeck_coefficient_by_axis_microvolt_per_K": {"a": {"300 K": [-589, -392, -202, -63], "600 K": [-680, -481, -286, -114], "900 K": [-731, -533, -336, -152]}, "c": {"300 K": [null, null, null, -64], "600 K": [-681, -483, -288, null], "900 K": [-736, -537, -341, -159]}}, "conductivity_over_relaxation_time_1e18_per_ohm_m_s": {"300 K": [0.045, 0.45, 4.5, 42], "600 K": [0.044, 0.44, 4.3, 41], "900 K": [0.041, 0.41, 4.1, 39]}, "conductivity_over_relaxation_time_by_axis_1e18_per_ohm_m_s": {"a": {"300 K": [0.044, 0.44, 4.4, 41], "600 K": [0.042, 0.42, 4.2, 40], "900 K": [0.04, 0.4, 4.0, 38]}, "c": {"300 K": [null, null, null, 44], "600 K": [0.046, 0.46, 4.6, 43], "900 K": [0.044, 0.44, 4.4, 42]}}, "fermi_level_above_the_conduction_band_bottom_eV": {"300 K": [-0.11, -0.05, 0.02, 0.16], "600 K": [-0.28, -0.16, -0.03, 0.15], "900 K": [-0.47, -0.29, -0.11, 0.12]}, "conductivity_mass_in_electron_masses": {"300 K": [0.62, 0.62, 0.63, 0.67], "600 K": [0.65, 0.65, 0.65, 0.69], "900 K": [0.68, 0.68, 0.68, 0.72]}, "seebeck_mass_in_electron_masses": {"300 K": [2.1, 2.1, 2.1, 2.2], "600 K": [2.1, 2.1, 2.1, 2.1], "900 K": [2.1, 2.1, 2.1, 2.1]}, "highest_power_factor_over_relaxation_time_1e10_W_per_m_K2_s": {"300 K": 21, "600 K": 56, "900 K": 94}, "doping_at_that_power_factor_per_cm3": {"300 K": 3e+20, "600 K": 7e+20, "900 K": 1e+21}, "seebeck_coefficient_at_that_power_factor_microvolt_per_K": {"300 K": -131, "600 K": -138, "900 K": -155}, "gap_of_these_bands_eV": 2.25}, "structure": {"cell": {"a": 3.085, "c": 11.351}, "sites": [["Cu", "2c", "1/3", "2/3", 0.25], ["Rh", "2a", 0, 0, 0], ["O", "4f", "1/3", "2/3", 0.0892]], "relaxed_in": "r²SCAN", "starting_structure": "a calculated one from the Open Quantum Materials Database"}, "ground_state": {"method": "r²SCAN", "program": "dft", "energy_above_hull_meV_per_atom": 0, "magnetic_order": "none"}, "notes_on_the_results": {"notes": ["The bands are r²SCAN's, corrected by a fit to HSE06's own levels at 56 k-points. Near the edges the fit misses a point that is left out of it by about 19 meV, on average.", "The bands have a gap of 2.25 eV, against a gap of 0.98 eV in r²SCAN with spin–orbit coupling.", "Within 0.3 eV of their bottom, the conduction bands have minima at a point near k = (0.32, 0, 0) (6 valleys). Here k is in the reciprocal axes of the conventional cell. Valleys with a barrier of under 15 meV between them count as one. Where two bands cross, the interpolation can make the crossing look like a valley.", "The sums count the calculated bands' states within 1.2 eV of the band edges, with BoltzTraP2's limit on the Fermi function's argument (fd._FD_XMAX) set to 60. For the second set, our script finds the mean squared velocity at each energy in bins of 0.005 meV, on up to eight randomly shifted k-meshes.", "BoltzTraP2 interpolated the bands from 333 k-points that symmetry leaves distinct, and misses further points near the edges by about 3 meV. The crystal's lattice planes lie up to 11.4 Å apart, so each k-point near a band edge was put on a line of 16 across the zone, at right angles to those planes. As a check, the sums were repeated with lines of half as many, and with a Fourier series that is smoother from one line to the next, each time with other random shifts. That changes the given tables of Seebeck coefficients and conductivities by 5% or less, with a coefficient's size taken as at least 86 μV/K and at most 500. Any that it changes by over 5%, or doesn't give, is null, as is an axis's coefficient wherever its conductivity is. So is any mass or power factor that rests on one, or itself changes by over 10%, or whose best doping isn't settled.", "The highest power factor is sought among the dopings of 10¹⁷ to 10²¹ per cm³ that give the coefficient the carriers' own sign, and leave the Fermi level within 0.5 eV of the gap. At 900 K it is still rising at one of those limits."]}, "run_times": {"this_property": ["r²SCAN+SOC single point with band energies, 2 runs (8 atoms, 128 k-points): 10 s (bands at 57 k-points) and 16 s (bands at 98 k-points) on 16 vCPUs (Intel Xeon).", "r²SCAN+SOC single point with band energies, 2 runs (8 atoms, 128 k-points): 11 s (bands at 12 k-points) and 12 s (bands at 11 k-points) on 4 vCPUs (Intel Xeon).", "Gaussian-process model of a hybrid's correction to the bands, 4 runs: 1 to 2 s each on 4 vCPUs (AMD EPYC), summing to 7 s.", "HSE06+SOC single point with band energies, 3 runs (8 atoms, 54 k-points, light settings): from 52 s (bands at 13 k-points) to 64 s (bands at 18 k-points) on 16 vCPUs (Intel Xeon), summing to 2.9 min.", "r²SCAN+SOC single point with band energies, 2 runs (8 atoms, 128 k-points): 36 s (bands at 108 k-points) and 43 s (bands at 109 k-points) on 16 vCPUs (Intel Xeon).", "BoltzTraP2, band interpolation and Boltzmann transport, 3 runs (8 atoms, 7 bands): from 21 s (185 irreducible k-points) to 29 s (333 irreducible k-points) on 4 vCPUs (AMD EPYC), summing to 74 s.", "BoltzTraP2, band interpolation and search for valleys (8 atoms, 7 bands, 122 irreducible k-points): 4 s on 4 vCPUs (AMD EPYC).", "Together these used 82 vCPU-minutes."]}}